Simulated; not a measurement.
{"formula": "InAlSb2", "space_group": "I-42d", "property": "Seebeck coefficient against doping and temperature", "of": {"carriers": "electrons"}, "method": {"name": "Boltzmann equation at a constant relaxation time, on HSE06's bands with spin–orbit coupling, as our own script fitted them to its levels and r²SCAN's", "program": "The DFT code and BoltzTraP2 26.3.1", "known_error": "In our tests on 16 doped crystals with gaps under 1 eV in r²SCAN, it missed 66 measured coefficients by 20 μV/K in the median, and nine in ten by under 70."}, "notes": ["BoltzTraP2 interpolated the bands from 233 k-points that symmetry leaves distinct, and misses further points near the edges by about 4 meV.", "Each mass is that of one parabolic band with as many electrons and the same conductivity or Seebeck coefficient.", "The values without an axis are for grains of all orientations side by side.", "While one sign of carrier conducts, the coefficient depends on how the relaxation time changes with energy, and not on its length. The second set of values has scattering in proportion to the density of states, which in doped crystals missed measurements by more, nearly always falling short, and sometimes had the wrong sign.", "Doping only moves the Fermi level in the static crystal's bands, which is crude at 10²¹ per cm³. Phonon drag and polarons are left out, and whether the crystal can be so doped or so heated isn't calculated.", "The remaining notes are on the crystal's structure and ground state.", "Without spin–orbit coupling, a narrow gap in r²SCAN+rVV10 of a compound of Sb, Te, Hg or Tl can be too wide as well as too narrow.", "With spin–orbit coupling a gap in r²SCAN+rVV10 is usually too narrow, so it needn't be nearer the real one than the gap without."], "caution": "Some of these results are doubtful; see the notes after them.", "values": {"net_doping_per_cm3": [1e+18, 1e+19, 1e+20, 1e+21], "seebeck_coefficient_microvolt_per_K": {"300 K": [-240, -180, -86, -38], "600 K": [-474, -303, -160, -73], "900 K": [-584, -392, -222, -102]}, "seebeck_coefficient_with_scattering_by_density_of_states_microvolt_per_K": {"300 K": [-114, 17, -34, -5], "600 K": [-260, -88, -29, -1], "900 K": [-368, -180, -53, -8]}, "seebeck_coefficient_by_axis_microvolt_per_K": {"a": {"300 K": [-242, -182, -87, -38], "600 K": [-477, -305, -162, -74], "900 K": [-588, -396, -225, -105]}, "c": {"300 K": [-236, -176, -84, -38], "600 K": [-467, -297, -154, -70], "900 K": [-576, -384, -214, -96]}}, "conductivity_over_relaxation_time_1e18_per_ohm_m_s": {"300 K": [0.3, 2.2, 17, 100], "600 K": [0.2, 1.8, 15, 100], "900 K": [0.15, 1.5, 14, 94]}, "conductivity_over_relaxation_time_by_axis_1e18_per_ohm_m_s": {"a": {"300 K": [0.3, 2.2, 17, 110], "600 K": [0.2, 1.9, 16, 110], "900 K": [0.16, 1.6, 14, 100]}, "c": {"300 K": [0.3, 2.1, 16, 87], "600 K": [0.19, 1.7, 14, 84], "900 K": [0.14, 1.4, 12, 78]}}, "undoped_seebeck_coefficient_microvolt_per_K": {"600 K": -543, "900 K": -355}, "undoped_seebeck_coefficient_with_scattering_by_density_of_states_microvolt_per_K": {"600 K": -904, "900 K": -544}, "undoped_seebeck_coefficient_by_axis_microvolt_per_K": {"a": {"600 K": -558, "900 K": -376}, "c": {"600 K": -512, "900 K": -311}}, "undoped_conductivity_over_relaxation_time_1e18_per_ohm_m_s": {"600 K": 4.8e-05, "900 K": 0.0047}, "undoped_conductivity_over_relaxation_time_by_axis_1e18_per_ohm_m_s": {"a": {"600 K": 4.9e-05, "900 K": 0.0048}, "c": {"600 K": 4.6e-05, "900 K": 0.0044}}, "undoped_carriers_of_each_sign_per_cm3": {"600 K": 180000000000000.0, "900 K": 2.1e+16}, "fermi_level_above_the_conduction_band_bottom_eV": {"300 K": [0.02, 0.11, 0.22, 0.47], "600 K": [-0.08, 0.04, 0.2, 0.46], "900 K": [-0.24, -0.05, 0.15, 0.43]}, "conductivity_mass_in_electron_masses": {"300 K": [0.094, 0.13, 0.17, 0.27], "600 K": [0.14, 0.16, 0.18, 0.28], "900 K": [0.18, 0.19, 0.21, 0.3]}, "seebeck_mass_in_electron_masses": {"300 K": [0.13, 0.37, 0.65, 1.3], "600 K": [0.43, 0.52, 0.72, 1.3], "900 K": [0.68, 0.7, 0.83, 1.2]}, "highest_power_factor_over_relaxation_time_1e10_W_per_m_K2_s": {"300 K": 15, "600 K": 53, "900 K": 99}, "doping_at_that_power_factor_per_cm3": {"300 K": 1e+21, "600 K": 1e+21, "900 K": 9e+20}, "seebeck_coefficient_at_that_power_factor_microvolt_per_K": {"300 K": -38, "600 K": -74, "900 K": -109}, "with_a_coefficient_of_at_least_100_microvolt_per_K": {"highest_power_factor_over_relaxation_time_1e10_W_per_m_K2_s": {"300 K": 13, "600 K": 48}, "doping_at_that_power_factor_per_cm3": {"300 K": 7e+19, "600 K": 4e+20}, "seebeck_coefficient_at_that_power_factor_microvolt_per_K": {"300 K": -104, "600 K": -101}}, "gap_of_these_bands_eV": 1.15}, "structure": {"cell": {"a": 6.335, "c": 12.634}, "sites": [["In", "4a", 0, 0, 0], ["Al", "4b", 0, 0, 0.5], ["Sb", "8d", 0.271, 0.25, 0.125]], "relaxed_in": "r²SCAN+rVV10", "starting_structure": "a calculated one from the Alexandria database"}, "ground_state": {"method": "r²SCAN+rVV10", "program": "dft", "energy_above_hull_meV_per_atom": 0, "magnetic_order": "none"}, "notes_on_the_results": {"notes": ["The bands are r²SCAN's, corrected by a fit to HSE06's own levels at 46 k-points. Near the edges the fit misses a point that is left out of it by about 5 meV, on average.", "The bands have a gap of 1.15 eV, against a gap of 0.90 eV in r²SCAN with spin–orbit coupling.", "Within 0.3 eV of their bottom, the conduction bands have minima at Γ (one valley) and at the zone-boundary point k = (0.5, 0.5, 0) (2 valleys, shared by 2 bands, 0.12 eV higher). Here k is in the reciprocal axes of the conventional cell. Valleys with a barrier of under 15 meV between them count as one.", "The undoped values hang on the gap, and the coefficient above all on the assumption that electrons and holes have the same relaxation time. At 600 and 900 K they hold only for a perfect crystal, since a real one's defects can outnumber so few carriers. At 600 K the coefficient can be tens of μV/K off, since the sums count no state over 18 kT from the Fermi level. At 300 K the gap is too wide for the sums to give them.", "The highest power factor is sought among the dopings of 10¹⁷ to 10²¹ per cm³ that give the coefficient the carriers' own sign, and leave the Fermi level within 0.5 eV of the gap. At 300 K it is still rising at one of those limits. At 300 and 600 K its coefficient is under 100 μV/K in size, so the carriers' own conduction of heat would leave a poor thermoelectric."]}, "run_times": {"this_property": ["r²SCAN single point, 2 runs (8 atoms): 6 s (36 k-points) and 11 s (147 k-points) on 4 vCPUs (AMD EPYC).", "r²SCAN single point with band energies, 2 runs (8 atoms, 36 k-points): 6 s (bands at 7 k-points) and 11 s (bands at 39 k-points) on 4 vCPUs (AMD EPYC).", "r²SCAN+SOC single point with band energies, 4 runs (8 atoms, 36 k-points): from 12 s (bands at 20 k-points) to 38 s (bands at 114 k-points) on 16 vCPUs (AMD EPYC), summing to 1.7 min.", "r²SCAN+SOC single point with band energies (8 atoms, 36 k-points, bands at 5 k-points): 21 s on 4 vCPUs (AMD EPYC).", "Gaussian-process model of a hybrid's correction to the bands, 3 runs: 1 to 2 s each on 4 vCPUs (AMD EPYC), summing to 5 s.", "HSE06+SOC single point with band energies, 2 runs (8 atoms, 16 k-points, light settings): 2.9 min (bands at 18 k-points) and 3.5 min (bands at 23 k-points) on 16 vCPUs (AMD EPYC).", "BoltzTraP2, band interpolation and Boltzmann transport (8 atoms, 18 bands, 233 irreducible k-points): 11 s on 4 vCPUs (AMD EPYC).", "BoltzTraP2, band interpolation and search for valleys (8 atoms, 18 bands, 233 irreducible k-points): 8 s on 4 vCPUs (AMD EPYC).", "Together these used 2.2 vCPU-hours."]}}